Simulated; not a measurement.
{"formula": "TlLaZnSe3", "space_group": "Cmcm", "property": "band gap", "method": {"name": "HSE06, without phonons or spin–orbit coupling, but for the values that name the coupling", "program": "dft", "known_error": "In our tests on 150 semiconductors to which it gave 1 to 4 eV, HSE06 missed the measured gap by 0.3 eV on average, and was up to about 1 eV too narrow in ionic ones."}, "notes": ["HSE06's band edges were sought on its k-mesh, at points where the ground state's bands lie at or near their edges, and where its own levels pointed to a narrower gap. So a place that symmetry doesn't fix is usually taken from those bands, and is only rough.", "The change that spin–orbit coupling makes to the gap is from HSE06 made self-consistent with it.", "In our tests on 16 gaps under 4 eV, HSE06 with the coupling was 0.2 eV narrower than measured on average, and it can be 1 eV narrower in an ionic crystal.", "Coordinates of k are in the reciprocal axes of the conventional cell."], "values": {"band_gap_eV": 2.55, "gap_type": "indirect, but nearly direct", "valence_top_at": "near k = (0, 0.63, 0)", "conduction_bottom_at": "near k = (0, 0.44, 0)", "least_direct_gap_eV": 2.57, "least_direct_gap_at": "near k = (0, 0.54, 0)", "band_gap_with_spin_orbit_eV": 2.46, "least_direct_gap_with_spin_orbit_eV": 2.48}, "structure": {"cell": {"a": 4.253, "b": 14.16, "c": 11.435}, "sites": [["Tl", "4c", 0, 0.2511, 0.25], ["La", "4a", 0, 0, 0], ["Zn", "4c", 0, 0.5394, 0.25], ["Se", "4c", 0, 0.9352, 0.25], ["Se", "8f", 0, 0.3641, 0.5739]], "relaxed_in": "r²SCAN+rVV10", "starting_structure": "a calculated one from the Open Quantum Materials Database"}, "ground_state": {"method": "r²SCAN+rVV10", "program": "dft", "energy_above_hull_meV_per_atom": 42, "band_gap_eV": 2.13, "band_gap_with_spin_orbit_eV": 2.06, "magnetic_order": "none"}, "notes_on_the_results": {"notes": ["At their nearest, the two edges' k-points lie 0.08 Å⁻¹ apart."]}, "run_times": {"this_property": ["HSE06 single point with band energies, 2 runs (12 atoms): 16 s (12 k-points, bands at 3 k-points) and 20 s (24 k-points, bands at 7 k-points) on 16 vCPUs (AMD EPYC).", "HSE06+SOC single point with band energies (12 atoms, 12 k-points, bands at 3 k-points): 1.8 min on 32 vCPUs (Intel Xeon).", "Together these used 66 vCPU-minutes."]}}